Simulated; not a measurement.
{"formula": "C5H5NO4S", "space_group": "P2_12_12_1", "property": "effective masses", "method": {"name": "r²SCAN+rVV10 without spin–orbit coupling or phonons, as the bare bands' conductivity masses, averaged over each edge's carriers at 300 K", "program": "The DFT code and BoltzTraP2 26.3.1"}, "notes": ["A carrier's mass is the harmonic mean over directions.", "The distance to the next band is the least at one k-point, among the states within 0.1 eV of the edge.", "A density-of-states mass gives the effective density of states at 300 K, and can lie under the conductivity mass where a band isn't parabolic.", "The remaining notes are on the crystal's structure and ground state.", "In a crystal of molecules, the gap in r²SCAN+rVV10 was typically 35 to 45% narrower than by G₀W₀ in our tests."], "values": {"electron_mass_mₑ": 14, "electron_masses_by_direction_mₑ": {"along a": 6.8, "along c": 29, "along b": 29}, "electron_density_of_states_mass_mₑ": 9.8, "effective_density_of_conduction_states_at_300_K_per_cm3": 7.7e+20, "conduction_bottom_at": "Γ", "distance_to_the_next_conduction_band_eV": 0.0, "hole_mass_mₑ": 16, "hole_masses_by_direction_mₑ": {"along b": 10, "along a": 16, "along c": 42}, "hole_density_of_states_mass_mₑ": 15, "effective_density_of_valence_states_at_300_K_per_cm3": 1.5e+21, "valence_top_at": "Γ", "distance_to_the_next_valence_band_eV": 0.0}, "structure": {"cell": {"a": 6.674, "b": 8.513, "c": 10.611}, "sites": [["C", "4a", 0.0003, 0.0918, 0.3869], ["C", "4a", 0.047, 0.6506, 0.2338], ["C", "4a", 0.1547, 0.5766, 0.0245], ["C", "4a", 0.1537, 0.3867, 0.5592], ["C", "4a", 0.2416, 0.6889, 0.2618], ["H", "4a", -0.0299, 0.2997, 0.7011], ["H", "4a", 0.0277, 0.3997, 0.4962], ["H", "4a", 0.1235, 0.5339, 0.9306], ["H", "4a", 0.2037, 0.014, 0.5008], ["H", "4a", 0.2127, 0.2636, 0.8522], ["O", "4a", 0.0471, 0.2405, 0.0419], ["O", "4a", 0.1873, 0.056, 0.4121], ["O", "4a", 0.2213, 0.7031, 0.7166], ["O", "4a", 0.2442, 0.0303, 0.1375], ["N", "4a", 0.1139, 0.332, 0.6755], ["S", "4a", 0.146, 0.1844, 0.1546]], "relaxed_in": "r²SCAN+rVV10", "starting_structure": "a measured one from the Crystallography Open Database"}, "ground_state": {"method": "r²SCAN+rVV10", "program": "dft", "energy_above_hull_meV_per_atom": 194, "magnetic_order": "none"}, "notes_on_the_results": {"notes": ["The remaining notes are on the crystal's structure and ground state.", "Its volume ends 5% smaller than in the measured structure from which it began. The calculation leaves out thermal and zero-point expansion."], "on_the_method": {"known_error": "We have no test on crystals of molecules or on bands as narrow as its electrons' and holes', whose masses depend strongly on the functional, and whose real carriers often hop as small polarons."}}, "run_times": {"this_property": ["r²SCAN+rVV10 single point with band energies, 6 runs (64 atoms, 24 k-points): from 6 s (bands at 1 k-point) to 3.2 min (bands at 320 k-points) on 16 vCPUs, summing to 9.1 min.", "BoltzTraP2, band interpolation and Boltzmann transport (64 atoms, 14 bands, 210 irreducible k-points): 4 s on 4 vCPUs (Intel Xeon).", "Together these used 2.4 vCPU-hours."]}}